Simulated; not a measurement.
{"formula": "Ag3Zr2F14", "space_group": "P-1", "property": "electronic permittivity and Born charges", "method": {"name": "HSE06 perturbation theory, with the ions held, on the structure from r²SCAN, in its magnetic order", "program": "dft", "known_error": "In our tests of HSE06 on 15 magnetic insulators, beside four in which it gave no value or didn't finish, the electronic permittivity was typically 6% from the measured one, and no crystal's mean error was much over 10%, except in two compounds of Eu, whose values were 20 and 51% too high, but no tested crystal had a moment on a 4d or 5d metal."}, "notes": ["The indices and the reflectance, at normal incidence, hold well below the gap and above the vibrations, and the polarisability is by Clausius and Mossotti's relation. A single permittivity is a mean over directions, and the single index and the reflectance follow from the mean electronic permittivity. The principal indices are listed lowest first, and the birefringence is their spread.", "Tensors have x along a and y in the plane of a and b, and a Born tensor is that of the atom at its site's listed position, with a row for each direction of the field. An element's sites are numbered in the structure's order.", "The structure's stability wasn't tested in HSE06.", "The remaining notes are on the crystal's structure and ground state.", "r²SCAN can choose the wrong magnetic order, or give one to a crystal that really has none."], "caution": "Some of these results are doubtful; see the notes after them.", "structure": {"cell": {"a": 5.647, "b": 5.703, "c": 9.253, "alpha": 87.9, "beta": 88.64, "gamma": 71.9}, "sites": [["Ag", "1a", 0, 0, 0], ["Ag", "2i", 0.1832, 0.1923, 0.6073], ["Zr", "2i", 0.4051, 0.4061, 0.214], ["F", "1b", 0, 0, 0.5], ["F", "1e", 0.5, 0.5, 0], ["F", "2i", 0.1556, 0.2868, 0.126], ["F", "2i", 0.1576, 0.5098, 0.3904], ["F", "2i", 0.1699, 0.7652, 0.1729], ["F", "2i", 0.3086, 0.8982, 0.8573], ["F", "2i", 0.3588, 0.419, 0.7113], ["F", "2i", 0.4957, 0.8614, 0.618]], "relaxed_in": "r²SCAN", "starting_structure": "a calculated one from the Materials Project"}, "values": {"electronic_permittivity": 2.74, "refractive_index": 1.66, "principal_refractive_indices": [1.547, 1.69, 1.727], "birefringence": 0.18, "reflectance_below_the_gap": 0.061, "electronic_polarisability_Å3_per_formula_unit": 24.9, "electronic_permittivity_tensor": [[2.81, -0.04, 0.23], [-0.04, 2.83, 0.16], [0.23, 0.16, 2.6]], "born_charges_e": [{"site": "Ag1", "mean": 2.45, "tensor": [[2.34, -0.24, 0.22], [-0.51, 2.3, 0.02], [-0.16, -0.12, 2.72]]}, {"site": "Ag2", "mean": 2.41, "tensor": [[2.51, -0.04, 0.16], [-0.15, 2.73, 0.1], [0.27, 0.26, 2.0]]}, {"site": "Zr", "mean": 5.22, "tensor": [[5.21, -0.54, 0.27], [-0.06, 5.32, 0.34], [0.16, -0.07, 5.11]]}, {"site": "F1", "mean": -0.81, "tensor": [[-0.91, -0.38, -0.27], [-0.4, -0.73, -0.22], [-0.47, -0.36, -0.8]]}, {"site": "F2", "mean": -1.27, "tensor": [[-0.76, 0, 0.32], [-0.04, -0.72, 0.17], [0.54, 0.39, -2.32]]}, {"site": "F3", "mean": -1.25, "tensor": [[-1.77, -0.53, -0.66], [-0.64, -1.02, -0.44], [-0.55, -0.3, -0.97]]}, {"site": "F4", "mean": -1.31, "tensor": [[-1.14, 0.41, 0.64], [0.77, -1.41, -0.23], [0.72, -0.29, -1.37]]}, {"site": "F5", "mean": -1.24, "tensor": [[-0.85, 0.58, -0.25], [0.51, -1.77, 0.48], [-0.2, 0.67, -1.11]]}, {"site": "F6", "mean": -1.24, "tensor": [[-1.25, 0.7, 0.43], [0.68, -1.39, -0.43], [0.54, -0.43, -1.09]]}, {"site": "F7", "mean": -1.46, "tensor": [[-2.05, -1.01, -0.73], [-0.99, -1.31, -0.51], [-0.83, -0.57, -1.02]]}, {"site": "F8", "mean": -1.31, "tensor": [[-1.0, 0.73, 0], [0.35, -1.58, 0.7], [-0.07, 0.77, -1.34]]}]}, "ground_state": {"method": "r²SCAN", "program": "dft", "energy_above_hull_meV_per_atom": 25, "magnetic_order": "antiferromagnetic"}, "notes_on_the_results": {"notes": ["Where the gap without exact exchange is narrow or closed, as it is here, HSE06's electronic permittivity can be far off.", "The remaining notes are on the crystal's structure and ground state.", "The crystal's relaxation began in space group C2/m with 19 atoms in the primitive cell, and didn't keep that symmetry.", "Without a U, the gap in r²SCAN of a compound with moments on an open d shell can be several times too narrow."]}, "run_times": {"this_property": ["HSE06 single point (38 atoms, 16 k-points, spin-polarised): 2.6 min on 16 vCPUs (Intel Xeon).", "HSE06 DFPT permittivity and Born charges with their ground state (38 atoms, 16 k-points, further k-points of its own for the field's response, spin-polarised): 52 min on 32 vCPUs (Intel Xeon).", "Together these used 29 vCPU-hours."]}}